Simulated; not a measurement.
{"formula": "C9H11ClCuN6", "space_group": "Pmn2_1", "property": "surface energy and band edges", "of": {"face": "(1 0 0)", "termination": "H, with H at 0.15 Å, CN at 0.94 Å, 2 C at 2.22 Å, 2 H at 2.57 Å, N at 3.02 Å and CuC3N2H3Cl at 5.05 Å beneath it as cut"}, "method": {"name": "r²SCAN+rVV10 on a slab, with HSE06 for the band edges that are marked so", "program": "dft", "known_error": "Magnets with a gap are untested, and on ten faces of other crystals ionisation energies were on average 0.8 eV too low in r²SCAN and 0.4 eV off in HSE06, and up to 1.7 and 1.1 too low."}, "notes": ["The slab was started in the crystal's magnetic order, and no other was tried at the face.", "The band edges are the crystal's own, and leave out the face's states in the gap.", "Layers, chains or molecules can stay where the learned potential left them, with forces under the limit, so the outer atoms' moves are unsure.", "The moments are sizes, for each element's outermost atoms, however deep those lie. Each is within a sphere whose radius is about 0.4 of its atom's shortest bond, so a change in that bond at the face changes the value by that alone.", "The cut isn't flat, but goes round some atoms.", "The cut breaks only long contacts, 4.7 H–Cl (2.19 Å) per nm², for the two new faces together.", "The slab's atoms weren't shaken in DFT, so any distortion that orders the orbitals at the face may have been missed. In our tests with a U on six faces whose ions have a choice of orbitals, shaking lowered two surface energies, by 12 and 23%.", "The slab is bare and stoichiometric. A learned potential (PET-OMat) chose its cut and starting positions, from which r²SCAN+rVV10 relaxed it, with its middle held. A reconstruction may have been missed.", "The remaining notes are on the crystal's structure and ground state.", "r²SCAN binds monovalent Cu in halides too weakly against divalent Cu and the metal, by 0.3 to 0.5 eV for each Cu atom in our tests against measurement. So it makes the real CuCl, CuBr and CuI unstable, and halides with less Cu too stable.", "Without a U, the gap in r²SCAN+rVV10 of a compound with moments on an open d shell can be several times too narrow.", "r²SCAN+rVV10 can choose the wrong magnetic order, or give one to a crystal that really has none."], "caution": "Some of these results are doubtful; see the notes after them.", "values": {"surface_energy_J_per_m2": 0.36, "ionisation_energy_eV": 2.59, "electron_affinity_eV": 0.67, "ionisation_energy_hse06_eV": 3.35, "electron_affinity_hse06_eV": -0.51, "gap_at_face_eV": 1.62, "empty_surface_states_below_conduction_bottom_eV": 0.3, "tensile_surface_stress_averaged_over_directions_N_per_m": 0.1, "outer_atoms_move_out_from_slab_middle_A": {"H": 0.03}, "moment_within_spheres_of_topmost_atoms_μB": {"Cu": 0.66}, "their_moment_within_spheres_in_the_crystal_μB": {"Cu": 0.65}}, "structure": {"cell": {"a": 13.534, "b": 6.072, "c": 7.02}, "sites": [["Cu", "2a", 0, 0.1819, -0.0036], ["C", "2a", 0, 0.5679, 0.2264], ["C", "2a", 0, 0.6836, 0.9349], ["C", "2a", 0, 0.7937, 0.2285], ["C", "4b", 0.1943, 0.6948, 0.5435], ["C", "4b", 0.2079, 0.0225, 0.0961], ["C", "4b", 0.2106, 0.3614, 0.0009], ["N", "2a", 0, 0.5003, 0.0406], ["N", "2a", 0, 0.8652, 0.0432], ["N", "4b", 0.1498, 0.1838, 0.0346], ["N", "4b", 0.1977, 0.9095, 0.6039], ["H", "2a", 0, 0.4502, 0.3419], ["H", "2a", 0, 0.6846, 0.7813], ["H", "2a", 0, 0.9088, 0.3461], ["H", "4b", 0.1269, 0.6012, 0.5368], ["H", "4b", 0.1377, 1.0061, 0.6364], ["H", "4b", 0.1842, 0.8601, 0.138], ["H", "4b", 0.182, 0.5148, 0.9475], ["Cl", "2a", 0, 0.1967, 0.6348]], "relaxed_in": "r²SCAN+rVV10", "starting_structure": "a measured one from the Crystallography Open Database", "slab": {"atoms": 224, "thickness_A": 27.1, "surface_cell": {"a": 7.02, "b": 12.14, "gamma": 90.0}}}, "ground_state": {"method": "r²SCAN+rVV10", "program": "dft", "energy_above_hull_meV_per_atom": 191, "magnetic_order": "antiferromagnetic"}, "notes_on_the_results": {"notes": ["Relaxing moves H atoms by up to 1.2 Å, so the values are of a face that has rearranged, and may no longer end as it was cut.", "The lowest of the face's empty states lies only 0.97 eV under the vacuum level, and so may reach well outside the face.", "Another cut of this face gives 0.27 J/m², as the mean of its two sides.", "The remaining notes are on the crystal's structure and ground state.", "Its volume ends 5% smaller than in the measured structure from which it began. The calculation leaves out thermal and zero-point expansion."]}, "run_times": {"this_property": ["The learned potential PET-OMat, first guess at the structure, which DFT may not use (112 atoms): 32 s on 4 vCPUs (AMD EPYC).", "The learned potential PET-OMat, screening and relaxations of candidate slabs, 4 runs: from 10 s (at most 96 atoms) to 9.3 min (at most 200 atoms, 1 face) on 16 vCPUs, summing to 17 min.", "r²SCAN+rVV10 single point, 15 runs (spin-polarised): from 21 s (112 atoms, 2 k-points, cell with vacuum) to 9.2 min (224 atoms, 32 k-points, cell with vacuum) on 16 vCPUs, summing to 35 min.", "r²SCAN+rVV10 relaxation in a fixed cell, 10 runs (spin-polarised, cell with vacuum): from 96 s (112 atoms, 6 k-points, 9 steps) to 15 min (224 atoms, 18 k-points, 14 steps) on 16 vCPUs (AMD EPYC), summing to 51 min.", "r²SCAN+rVV10 single point with band energies, 5 runs (spin-polarised): from 28 s (112 atoms, 12 k-points, bands at 1 k-point) to 11 min (224 atoms, 32 k-points, bands at 14 k-points, cell with vacuum) on 16 vCPUs (AMD EPYC), summing to 29 min.", "HSE06 single point with band energies (112 atoms, 4 k-points, bands at 3 k-points, spin-polarised): 81 s on 32 vCPUs (AMD EPYC).", "HSE06 single point, 3 runs (112 atoms, spin-polarised, cell with vacuum): from 1.7 min (2 k-points) to 8.7 min (6 k-points) on 16 vCPUs (AMD EPYC), summing to 12 min.", "Together these used 39 vCPU-hours.", "These runs were for 4 cuts of its faces together."]}}